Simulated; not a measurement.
{"material": "amorphous SiO₂/largely crystalline HfO₂ with an oxide layer of 75% Ba and 25% Ag", "family": "dipole layers between amorphous silica and largely crystalline hafnia", "design": {"dopant": "Ba", "codopant": "Ag", "share": 25}, "added_cations_1e14_per_cm2": {"Ag": 1.81, "Ba": 5.44}, "method": "Learned potentials made this structure. NEP89 quenched the two films, and PET-MAD relaxed them, and then, with every mass set to 25 u, melted the middle of the stack at 5000 K, held it at 3200 K for 4.5 ps, cooled it to 1400 K in 9 ps and then to 100 K, and relaxed it. r²SCAN at 500 eV (PAW, Γ point, dipole correction) then relaxed it for up to 12 steps, towards 0.12 eV/Å. Atoms tagged 0 stayed where the potentials put them, and those tagged 2 moved as one body. The undoped stacks' and crystalline oxides' values were calculated beforehand in the DFT code, with the same PAW files. A threshold shift is the vacuum step of a blank, which is the same stack with a layer of HfO₂, less this stack's.", "check_against_measurements": "This method missed its check: for six elements, differences between mean shifts were 0.32 V off, where 0.25 was allowed and predicting no change gives 0.44. That supports a large change's direction, and not its size. The other quantities are unchecked. No measured shift was compared for Ag. No measured shift was compared for Ba.", "limits": "There is no silicon channel, gate metal or fixed charge, and the layer was put at the interface by hand. The potentials have no explicit long-range electrostatics. PET-MAD's energies favour large dipoles more than r²SCAN's do, so it probably exaggerates differences between layers. The slab's free faces can set its gap. The melt's height is fixed by an assumed volume for each oxide, which the added thickness mostly repeats.", "note": "This is one small glass. Its step scatters from glass to glass by 0.6 to 1.2 V, depending on the layer, so only the mean of many is a prediction. A state's shares are as the DFT code divides it among the atoms, and another division would give other shares.", "zero_of_the_shifts": "The blank only adds HfO₂ to HfO₂, which should shift nothing, yet its vacuum step lies 0.26 ± 0.05 V from that of the stack with no layer, for an unknown cause. So the zero of these shifts is unsure by about that much, and those from the blank were mostly more negative than the measured ones.", "threshold_shift_of_all_cells_V": {"mean": -1.365, "standard_error": 0.095, "cells": 126, "mean_from_the_stack_with_no_layer": -1.102}, "r2SCAN": {"vacuum_step_hafnia_less_silica_eV": -0.165, "slab_gap_eV": 3.225, "highest_filled_state_shares": {"O": 0.95, "Si": 0.0, "Hf": 0.05, "Ba": 0.0, "Ag": 0.0}, "lowest_empty_state_shares": {"O": 0.49, "Si": 0.07, "Hf": 0.02, "Ba": 0.13, "Ag": 0.29}, "threshold_shift_V": -0.938, "largest_force_left_eV_per_angstrom": 0.055, "dopants": {"Ag": {"effective_coordination_number": 2.39, "oxygen_bond_angstrom": 2.164, "share_of_its_oxygens_on_Si": 0.83, "share_of_its_oxygens_on_Hf": 0.17}, "Ba": {"effective_coordination_number": 5.31, "oxygen_bond_angstrom": 2.702, "share_of_its_oxygens_on_Si": 0.41, "share_of_its_oxygens_on_Hf": 0.72}}, "Si_O_Si_bridges": 41, "oxygens_on_one_Si": 14, "O_O_bonds": 0}, "structure_from_the_learned_potentials": {"cell_angstrom": [10.5, 10.5, 29.0], "elements": "O Si O Si O O Si Si O Si O Si O O O O Si O O O O Si Si O O O Si O O O O O Si O O O O Si O O O O Si O O Si Si Si O O O Si O O Si O O O O O O Si Si O O O O O Si Si Si Si O O O O O Hf O Hf O Hf O O O O Hf O O O Hf O O O Hf Hf O O O O O Hf O O O Hf O O O O O Hf Hf Hf Hf Hf Hf O O Hf O O O O Hf Hf O Hf O O Hf O Hf O O O O Hf Hf Hf O O O O O O O O Ba O Ag Ba Ba Ba Ba O Ag O Ba", "tags": "110001111000001110101000011001101010100010010100000011001001111111111100121211121111221212211211111221221222122112122122212212122222111122121211111111111111111", "positions_angstrom": [[9.877, 1.209, 17.967], [6.736, 1.077, 10.496], [5.775, 4.204, 5.352], [0.482, 7.724, 5.996], [7.397, 4.171, 7.362], [2.988, 3.793, 9.727], [4.432, 10.187, 11.926], [9.917, 1.071, 16.345], [2.082, 5.404, 11.735], [7.151, 4.893, 5.916], [1.87, 5.605, 8.231], [2.647, 4.184, 8.241], [4.549, 8.046, 6.254], [10.038, 4.964, 7.227], [6.812, 2.329, 9.444], [7.489, 5.129, 9.823], [6.473, 6.431, 9.589], [0.224, 9.252, 5.451], [7.654, 7.673, 9.539], [6.677, 8.81, 7.366], [5.443, 0.933, 11.468], [1.114, 0.074, 5.904], [10.056, 5.0, 5.596], [2.691, 8.866, 8.157], [0.391, 0.531, 7.272], [9.501, 3.378, 10.884], [2.88, 4.032, 11.299], [0.072, 7.45, 7.571], [1.223, 1.496, 5.123], [10.085, 5.699, 9.709], [9.286, 10.013, 16.229], [8.544, 4.627, 5.092], [2.685, 9.17, 9.767], [0.797, 4.043, 5.116], [1.944, 2.695, 11.639], [3.434, 2.932, 5.407], [6.886, 10.195, 9.669], [5.918, 7.465, 6.885], [4.088, 4.281, 7.506], [10.306, 6.548, 5.114], [0.506, 9.04, 18.512], [8.363, 1.619, 7.457], [0.286, 5.98, 8.252], [8.037, 1.257, 11.496], [2.669, 10.062, 5.957], [1.934, 7.087, 11.964], [9.507, 0.617, 8.08], [7.537, 9.067, 8.712], [5.611, 6.534, 8.177], [2.092, 7.518, 5.944], [8.942, 9.605, 8.184], [4.738, 3.371, 6.31], [0.176, 1.052, 11.929], [9.838, 1.196, 9.531], [7.131, 2.637, 7.847], [1.788, 3.089, 7.369], [8.688, 5.445, 12.119], [5.706, 2.26, 7.08], [6.842, 6.506, 5.948], [0.449, 7.394, 12.5], [4.287, 3.884, 12.018], [9.494, 1.753, 10.981], [1.973, 9.366, 19.127], [3.146, 9.811, 18.106], [2.974, 7.623, 13.071], [2.04, 7.867, 10.497], [4.114, 9.428, 10.506], [1.865, 0.111, 10.086], [1.776, 1.07, 11.42], [8.913, 4.927, 10.621], [1.808, 2.898, 5.732], [3.081, 8.616, 6.592], [9.072, 5.626, 20.295], [1.981, 9.082, 23.904], [5.188, 7.862, 19.332], [5.481, 9.08, 23.9], [5.436, 8.823, 16.217], [4.021, 4.722, 16.132], [0.319, 5.963, 18.126], [3.732, 2.683, 23.467], [1.96, 5.438, 20.285], [6.12, 4.242, 18.585], [2.004, 4.864, 15.648], [2.253, 7.892, 19.764], [3.734, 4.152, 22.076], [7.234, 4.151, 22.085], [2.918, 1.067, 16.583], [1.99, 6.64, 23.849], [2.093, 0.062, 20.237], [0.231, 4.155, 22.088], [7.231, 2.678, 23.471], [9.079, 8.142, 19.892], [7.189, 0.379, 18.07], [8.981, 6.638, 23.856], [3.745, 6.422, 19.761], [0.196, 6.92, 19.837], [9.116, 2.156, 15.459], [5.449, 0.077, 20.138], [7.297, 5.824, 18.216], [1.985, 3.831, 23.896], [7.236, 1.426, 21.885], [5.533, 9.492, 18.107], [3.74, 6.681, 21.89], [0.224, 1.429, 21.89], [9.984, 6.509, 15.249], [5.484, 5.27, 22.373], [0.229, 9.401, 22.091], [7.234, 6.679, 21.894], [4.774, 0.956, 17.642], [3.73, 9.401, 22.084], [8.98, 3.83, 23.904], [1.045, 6.405, 16.358], [3.984, 8.383, 14.801], [3.733, 7.932, 23.477], [3.794, 1.324, 19.553], [0.231, 7.934, 23.484], [8.982, 5.271, 22.38], [2.459, 2.129, 18.353], [5.483, 1.387, 23.836], [7.232, 7.931, 23.481], [3.73, 1.426, 21.885], [4.016, 5.319, 18.037], [7.234, 9.398, 22.086], [5.483, 6.637, 23.85], [9.034, 9.81, 18.485], [0.23, 2.683, 23.474], [3.25, 10.209, 15.145], [5.482, 0.014, 22.367], [0.234, 6.682, 21.899], [8.98, 9.082, 23.908], [1.98, 0.018, 22.373], [5.479, 3.829, 23.897], [7.342, 7.027, 19.751], [3.73, 2.675, 15.694], [5.884, 3.963, 16.612], [7.736, 3.123, 18.964], [1.98, 1.391, 23.841], [8.98, 0.018, 22.374], [7.072, 1.462, 19.778], [1.985, 5.271, 22.374], [5.257, 2.705, 19.719], [8.978, 1.388, 23.847], [7.402, 8.468, 18.176], [5.566, 5.47, 20.251], [4.763, 6.254, 15.065], [5.504, 6.627, 10.798], [5.012, 9.377, 13.168], [2.293, 7.831, 15.862], [10.462, 4.358, 13.755], [8.746, 0.323, 20.217], [3.899, 2.57, 13.647], [0.094, 3.232, 19.368], [5.987, 5.527, 12.796], [0.654, 9.312, 14.326], [6.608, 1.549, 15.763], [0.988, 1.038, 15.876], [9.359, 7.787, 11.112], [2.955, 0.426, 12.363], [7.469, 7.048, 16.072]]}, "structure_after_r2SCAN": {"cell_angstrom": [10.5, 10.5, 29.0], "elements": "O Si O Si O O Si Si O Si O Si O O O O Si O O O O Si Si O O O Si O O O O O Si O O O O Si O O O O Si O O Si Si Si O O O Si O O Si O O O O O O Si Si O O O O O Si Si Si Si O O O O O Hf O Hf O Hf O O O O Hf O O O Hf O O O Hf Hf O O O O O Hf O O O Hf O O O O O Hf Hf Hf Hf Hf Hf O O Hf O O O O Hf Hf O Hf O O Hf O Hf O O O O Hf Hf Hf O O O O O O O O Ba O Ag Ba Ba Ba Ba O Ag O Ba", "tags": "110001111000001110101000011001101010100010010100000011001001111111111100121211121111221212211211111221221222122112122122212212122222111122121211111111111111111", "positions_angstrom": [[9.848, 1.47, 17.828], [6.744, 1.086, 10.483], [5.775, 4.204, 5.352], [0.482, 7.724, 5.996], [7.397, 4.171, 7.362], [2.948, 3.785, 9.725], [4.423, 10.244, 11.895], [9.918, 1.299, 16.22], [2.025, 5.481, 11.695], [7.151, 4.893, 5.916], [1.87, 5.605, 8.231], [2.647, 4.184, 8.241], [4.549, 8.046, 6.254], [10.038, 4.964, 7.227], [6.82, 2.344, 9.438], [7.483, 5.142, 9.837], [6.472, 6.44, 9.594], [0.224, 9.252, 5.451], [7.652, 7.675, 9.528], [6.677, 8.81, 7.366], [5.438, 0.984, 11.428], [1.114, 0.074, 5.904], [10.056, 5.0, 5.596], [2.691, 8.866, 8.157], [0.391, 0.531, 7.272], [9.479, 3.384, 10.848], [2.822, 4.108, 11.286], [0.072, 7.45, 7.571], [1.223, 1.496, 5.123], [10.075, 5.71, 9.701], [9.27, 10.255, 16.11], [8.544, 4.627, 5.092], [2.677, 9.212, 9.758], [0.797, 4.043, 5.116], [1.909, 2.758, 11.656], [3.434, 2.932, 5.407], [6.89, 10.204, 9.658], [5.918, 7.465, 6.885], [4.088, 4.281, 7.506], [10.306, 6.548, 5.114], [0.517, 9.332, 18.389], [8.363, 1.619, 7.457], [0.286, 5.98, 8.252], [8.045, 1.256, 11.481], [2.669, 10.062, 5.957], [1.897, 7.165, 11.946], [9.507, 0.617, 8.08], [7.537, 9.067, 8.712], [5.611, 6.534, 8.177], [2.092, 7.518, 5.944], [8.942, 9.605, 8.184], [4.738, 3.371, 6.31], [0.181, 1.082, 11.914], [9.842, 1.199, 9.524], [7.131, 2.637, 7.847], [1.788, 3.089, 7.369], [8.706, 5.452, 12.128], [5.706, 2.26, 7.08], [6.842, 6.506, 5.948], [0.424, 7.549, 12.468], [4.258, 3.984, 11.956], [9.499, 1.767, 10.968], [1.977, 9.581, 19.038], [3.157, 9.972, 18.008], [2.952, 7.696, 13.031], [2.023, 7.914, 10.466], [4.111, 9.477, 10.48], [1.868, 0.164, 10.066], [1.781, 1.13, 11.401], [8.916, 4.94, 10.63], [1.808, 2.898, 5.732], [3.081, 8.616, 6.592], [9.069, 5.86, 20.208], [1.984, 9.321, 23.822], [5.191, 8.076, 19.272], [5.484, 9.319, 23.818], [5.419, 8.972, 16.16], [4.029, 4.866, 16.089], [0.322, 6.159, 18.056], [3.735, 2.922, 23.384], [1.962, 5.652, 20.2], [6.134, 4.47, 18.528], [2.002, 4.929, 15.601], [2.235, 8.104, 19.673], [3.737, 4.391, 21.993], [7.237, 4.39, 22.002], [2.908, 1.207, 16.514], [1.993, 6.878, 23.767], [2.112, 0.271, 20.149], [0.234, 4.394, 22.006], [7.234, 2.917, 23.389], [9.105, 8.374, 19.783], [7.179, 0.599, 18.0], [8.984, 6.877, 23.774], [3.743, 6.638, 19.69], [0.201, 7.127, 19.758], [9.13, 2.386, 15.306], [5.451, 0.304, 20.055], [7.296, 6.054, 18.143], [1.988, 4.07, 23.814], [7.239, 1.665, 21.803], [5.534, 9.677, 18.043], [3.743, 6.92, 21.808], [0.227, 1.668, 21.808], [9.964, 6.536, 15.182], [5.487, 5.509, 22.29], [0.232, 9.64, 22.008], [7.238, 6.918, 21.812], [4.762, 1.132, 17.564], [3.733, 9.639, 22.002], [8.983, 4.069, 23.822], [1.034, 6.484, 16.27], [3.972, 8.49, 14.77], [3.736, 8.171, 23.395], [3.804, 1.543, 19.48], [0.234, 8.173, 23.402], [8.985, 5.51, 22.298], [2.453, 2.293, 18.254], [5.486, 1.626, 23.754], [7.235, 8.17, 23.398], [3.734, 1.665, 21.802], [4.014, 5.52, 17.961], [7.237, 9.637, 22.004], [5.486, 6.875, 23.768], [9.04, 10.047, 18.392], [0.233, 2.922, 23.392], [3.189, 10.307, 15.087], [5.486, 0.253, 22.285], [0.237, 6.92, 21.816], [8.983, 9.321, 23.826], [1.983, 0.257, 22.291], [5.482, 4.068, 23.815], [7.367, 7.258, 19.677], [3.786, 2.795, 15.647], [5.906, 4.157, 16.547], [7.74, 3.35, 18.902], [1.983, 1.63, 23.759], [8.983, 0.257, 22.292], [7.075, 1.684, 19.706], [1.988, 5.51, 22.292], [5.259, 2.926, 19.613], [8.981, 1.627, 23.765], [7.413, 8.69, 18.089], [5.567, 5.689, 20.169], [4.769, 6.388, 15.006], [5.503, 6.676, 10.79], [5.015, 9.438, 13.13], [2.264, 7.923, 15.781], [10.436, 4.238, 13.858], [8.767, 0.57, 20.115], [3.949, 2.756, 13.617], [0.102, 3.422, 19.342], [5.996, 5.58, 12.79], [0.673, 9.462, 14.294], [6.603, 1.746, 15.764], [0.984, 1.272, 15.738], [9.279, 7.792, 11.162], [2.969, 0.497, 12.329], [7.476, 7.226, 15.994]]}, "run_times": ["melt and quench of 2 cells with the learned potential PET-MAD, 64 runs (159 atoms): 2,078 to 5,082 s each on 4 vCPUs (AMD EPYC, Intel Xeon).", "r²SCAN relaxation, 126 runs (159 atoms): 127 to 819 s each on 16 vCPUs (AMD EPYC, Intel Xeon).", "HSE06 single point, 4 runs (159 atoms): 568 to 1,014 s each on 16 vCPUs (AMD EPYC, Intel Xeon)."]}